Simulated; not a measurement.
{"formula": "Ti5VPt2", "space_group": "P-4m2", "property": "altermagnetism and spin splitting", "method": {"name": "r²SCAN", "program": "dft", "known_error": "Its classing of a given order agreed with a second analysis for all 137 antiferromagnets in our tests, so it is as sure as the calculated order and structure."}, "notes": ["The values leave out spin–orbit coupling.", "The remaining notes are on the crystal's structure and ground state.", "r²SCAN can give a metal moments that are too large, or that the real one lacks, and can choose the wrong order."], "caution": "The crystal's structure or ground state is in some doubt; see the notes after the results.", "structure": {"cell": {"a": 4.985, "c": 5.003}, "sites": [["Ti", "1a", 0, 0, 0], ["Ti", "4k", 0.2492, 0.5, 0.2537], ["V", "1d", 0, 0, 0.5], ["Pt", "2g", 0, 0.5, 0.753]], "relaxed_in": "r²SCAN", "starting_structure": "a calculated one from the Open Quantum Materials Database"}, "values": {"is_altermagnet": false, "largest_spin_moment_within_a_sphere_μB": 1.24, "best_other_order_less_best_altermagnet_meV_per_magnetic_atom": -16}, "ground_state": {"method": "r²SCAN", "program": "dft", "energy_above_hull_meV_per_atom": 2, "magnetic_order": "antiferromagnetic"}, "notes_on_the_results": {"notes": ["In the calculated order, spins are opposed in all of the V–V pairs at 4.98 Å and in all at 5.00 Å. The real crystal's pattern can be another.", "It isn't an altermagnet, since a translation takes one spin's atoms to the other's, which makes the two spins' bands the same at every k-point. Of the orders that were searched, the best altermagnet lies 16 meV per V higher. That compares the best order of each sort on the structure and k-points of the search's rougher runs, and so leaves out what each gains by relaxing.", "The remaining notes are on the crystal's structure and ground state.", "In its magnetic order, a distortion shifts atoms by up to 0.01 Å, which is averaged out in the structure that is given."]}}